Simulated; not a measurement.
{"property": "adsorption energy", "adsorbate": "HfCl4", "adsorbate_name": "hafnium tetrachloride", "adsorbate_formula": "Cl4Hf", "surface": "bare Ru(10-10)", "series": ["Adsorption of the compounds MCl4 on bare Ru(10-10), changing the central atom M"], "definition": "The energy of the slab with one adsorbate, less those of the relaxed clean slab and the free adsorbate, so that a negative one means binding. It has no zero-point, thermal or spin–orbit term.", "method": "Plane-wave PAW DFT, with a dipole correction and Gaussian smearing of 0.2 eV, extrapolated to none. r²SCAN+rVV10 relaxed the slabs at a cutoff of 570 eV with a Γ-centred 3×3 mesh. rev-vdW-DF2 and vdW-DF2 each relaxed the lowest structure and its references again, with no search of its own (so a looser form may be lower in it) and with the slab scaled to its own lattice, at 510 eV (570 for vdW-DF2). The free adsorbate is in a box, at Γ with 0.01 eV of smearing. The DFT code's cutoffs are the middle of a smooth edge, and its single points have its search for lower electronic states. The slab's runs have no spin, though r²SCAN+rVV10 would lower the clean one's free energy at this smearing by 0.22 eV by making it magnetic, which is probably an artefact.", "slab": "The slab was cut from the bulk crystal, with 8 atomic layers. The lowest 4 are held at the bulk's places. Its cell has 64 Ru, and one adsorbate on one side, which is 1.09 per nm².", "search": "The learned potential PET-MAD with D3 and another learned potential proposed poses from 208 starts and 48 further moves. DFT took a few steps in 10 trials, and went on to relax 2. The search was for the whole molecule, and didn't look for its reactions, whose products may lie much lower. Starts were put in contact, so a barrier may lie between the gas and a structure here.", "known_errors": "Against 16 measured energies of NH₃ and small organic molecules on Cu, Ag, Au and Pt, r²SCAN+rVV10 failed our check. It missed them by 0.22 eV on average (31% of their mean), always binding too strongly, and changes between like cases by 0.22 eV (42%). The other methods' errors in the energies were 11% in rev-vdW-DF2, 34% in vdW-DF2 and 55% in RPBE (4 cases). None of those adsorbates had Cl or Hf. Against the RPA on its own structures, on Cu, Ru, Mo and TiN, r²SCAN+rVV10 bound molecules more strongly by 0.42 eV on average (44%, in 38 cases), and atoms and radicals by 0.45 eV (12%, in 17). rev-vdW-DF2 did so by 21% and 13%. In 70 random cases, two searches that were at least as thorough as this one differed by over 0.05 eV in five (by up to 1.2 eV, or about 50%), and in a sixth only one of them found a minimum with the molecule whole. So a lower structure is missed in a few per cent or more. In 25 cases, 1.3 to 2 times the area moved the energy by 0.02 eV on average (1%), and 0.19 at most. On ten metallic faces two more held layers moved CO's and O's energies by 0.06 eV on average (2%), and by 0.13 at most.", "adsorption_energy_eV": {"r²SCAN+rVV10": -4.49, "rev-vdW-DF2": -3.96, "vdW-DF2": -2.4}, "agreement": "The 3 functionals agree on the sign. They span 2.09 eV, or 47% of r²SCAN+rVV10's value.", "log10_of_the_desorption_rate_per_s": {"about": "Only an estimate, which takes the binding energy for the barrier. Its prefactor of 1e16 per second is assumed, and could be off by two or three powers of ten. Each 0.1 eV of error in the energy is about another, and r²SCAN+rVV10 mostly binds too strongly, so the true rate is probably higher, and may lie outside the range. A reaction may come first.", "150 °C": {"r²SCAN+rVV10": -37, "range_over_the_functionals": [-37, -13]}, "300 °C": {"r²SCAN+rVV10": -23, "range_over_the_functionals": [-23, -5]}}, "in_r²SCAN+rVV10": {"geometry": {"about": "A bond here is a distance within 0.4 Å of the sum of two covalent radii, or 0.3 Å with H.", "binding": "Its Hf is bonded to 5 Ru of the surface; 4 of its Cl are each bonded to 1 Ru of the surface.", "bonds_to_the_surface": {"adsorbate Hf (which had bonds to 4 Cl) to surface Ru": {"ang": [2.56, 3.07, 3.07, 3.07, 3.07], "bond_index_ICOBI": [0.81, 0.21, 0.21, 0.21, 0.21]}, "adsorbate Cl (which had bonds to 1 Hf) to surface Ru": {"ang": [2.43, 2.43, 2.43, 2.43], "bond_index_ICOBI": [0.3, 0.3, 0.3, 0.3]}}, "height_of_its_lowest_Hf_over_the_outermost_Ru_ang": 1.78, "its_most_changed_bonds_free_and_adsorbed_ang": {"Hf–Cl": [[2.3, 2.512], [2.3, 2.512], [2.3, 2.512], [2.3, 2.511]]}, "largest_move_in_the_slab_but_for_H_ang": {"Ru": 0.08}, "shortest_distance_to_its_periodic_images_ang": 5.42}, "parts_of_the_energy_eV": {"straining_the_slab": 0.22, "straining_the_adsorbate": 3.29, "between_its_periodic_images_without_the_slab": 0.03, "joining_the_two_in_those_shapes": -8.03}, "rVV10's_term_within_the_whole_eV": -0.87, "bader_charges_e": {"net_on_the_adsorbate's_atoms": -0.34, "at_its_closest_bonds_before_and_after": {"adsorbate Hf (which had bonds to 4 Cl)": [2.39, 2.05], "adsorbate Cl (which had bonds to 1 Hf)": [-0.6, -0.6], "surface Ru": [-0.03, -0.26]}}, "dipole_of_the_free_adsorbate_debye": 0.01, "work_function_clean_and_covered_eV": [4.83, 4.91], "d_band_centre_of_the_clean_site_from_the_fermi_level_eV": {"Ru": -1.82}, "vibrations": {"about": "Harmonic and unscaled. The slab is fixed but for atoms bonded to the adsorbate (unless 6.5 or more times as heavy as their partner), so some modes are partly the slab's. The zero-point change is with all of it fixed. The adsorbed list has only modes with over 12% of their kinetic energy on the adsorbate, so it may lack the Hf–Ru stretching against the surface, in which mostly the slab's lighter atom moves. Modes against the surface are rough, and those under 100 cm⁻¹ aren't listed.", "free_per_cm": [398, 396, 396, 383, 103, 103, 103, 103, 103], "adsorbed_per_cm": [287, 281, 281, 270, 241, 223, 219, 216, 209, 194, 152, 146, 144, 133, 132, 127, 122, 111, 103], "change_of_zero_point_energy_on_adsorption_eV": 0.02}, "other_relaxed_structures": [{"binding": "Its Hf is bonded to 4 Ru of the surface; 2 of its Cl are each bonded to 1 Ru of the surface; 2 of its Cl are each bonded to 2 Ru of the surface.", "closest_bonds": ["adsorbate Hf (which had bonds to 4 Cl) to surface Ru, 2.77 Å", "adsorbate Hf (which had bonds to 4 Cl) to surface Ru, 2.77 Å"], "energy_from_the_same_zero_eV": -4.26}], "structure": {"about": "In Å, from the slab's nearest atom, with z along the outward normal.", "cell_ang": [[10.788, 0.0, 0.0], [-5.394, 8.504, 0.0], [0.0, 0.0, 29.0]], "adsorbate": ["Hf 1.38 2.13 1.74", "Cl 3.08 3.86 2.38", "Cl -0.33 3.86 2.38", "Cl 3.08 0.40 2.38", "Cl -0.33 0.40 2.38"], "nearest_atoms_of_the_slab": ["Ru 0.00 0.00 0.00", "Ru 2.75 0.00 0.00", "Ru 2.75 4.26 0.00", "Ru 0.00 4.26 0.00", "Ru 1.38 2.13 -0.82", "Ru 5.43 0.00 -0.08", "Ru 5.43 4.26 -0.08", "Ru -2.68 0.00 -0.08", "Ru -2.68 4.26 -0.08", "Ru 4.09 2.13 -0.77", "Ru -1.33 2.13 -0.77"]}}, "as_the_other_functionals_relaxed_it": {"rev-vdW-DF2": {"lattice_longer_by_percent": 0.5, "bond_from_its_Hf_to_Ru_ang": 2.58}, "vdW-DF2": {"lattice_longer_by_percent": 3.6, "bond_from_its_Hf_to_Ru_ang": 2.65}}, "orbital_levels_from_the_vacuum_eV": {"about": "An empty level within 1.2 eV of the vacuum is left out.", "r²SCAN+rVV10": {"free_adsorbate": {"highest_filled": -8.66, "lowest_empty": -2.77}}}, "runs_below": "They are those on the slab with its adsorbate, and any that ran out of memory. The references' had like inputs, and are left out with their warnings. The first steps were stopped after six on purpose, which the DFT code can call a failure.", "run_times": ["relaxations with a learned potential, and not DFT (69 atoms): 30 s on one shared H100.", "search for poses with the learned potential PET-MAD-S 1.6.0 and D3 (69 atoms): 651 s on 16 vCPUs (AMD EPYC).", "r²SCAN+rVV10 first steps from several poses in the DFT code, 3 runs (69 atoms): 953 to 1,665 s each on 8 vCPUs (AMD EPYC).", "r²SCAN+rVV10 forces at displaced structures, for vibrations, in the DFT code (69 atoms): 9,437 s on 8 vCPUs (AMD EPYC).", "run in the DFT code that needed more memory: 585 s on 8 vCPUs (AMD EPYC).", "r²SCAN+rVV10 single point (69 atoms): 477 s on 16 vCPUs (AMD EPYC).", "r²SCAN+rVV10 single point (69 atoms): 567 s on 8 vCPUs (AMD EPYC).", "rev-vdW-DF2 relaxation (69 atoms): 289 s on 8 vCPUs (AMD EPYC).", "rev-vdW-DF2 single point (69 atoms): 108 s on 8 vCPUs (AMD EPYC).", "vdW-DF2 relaxation (69 atoms): 677 s on 8 vCPUs (AMD EPYC).", "vdW-DF2 single point (69 atoms): 139 s on 8 vCPUs (AMD EPYC)."]}